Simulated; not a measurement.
{"formula": "RaFeO3", "space_group": "R3m", "property": "effective masses", "method": {"name": "r²SCAN+U without spin–orbit coupling or phonons, as the bare bands' conductivity masses, averaged over each edge's carriers at 300 K", "program": "The DFT code and BoltzTraP2 26.3.1"}, "notes": ["A carrier's mass is the harmonic mean over directions.", "The distance to the next band is the least at one k-point, among the states within 0.1 eV of the edge.", "Spin–orbit coupling on its heavy atoms can change the masses markedly.", "The moments are held in their order, which a real crystal may have lost at 300 K. Another order, even of nearly the same energy, can halve or double a heavy mass.", "Values are capped at 50 mₑ. A heavier mass is only rough, and the interpolation's noise can make it far too light.", "These masses can depend strongly on the U, and with the same U two codes differed by a quarter in one of our tests. Real carriers in such a crystal may hop as small polarons, which are left out.", "The remaining notes are on the crystal's structure and ground state.", "Nearly all the compounds of Ra from which the hull is built are copies of like elements' compounds, so a missing competing phase is likelier than usual.", "In our tests on oxides, the gap in r²SCAN with a U missed measured ones by 0.5 eV on average, and was about as often too wide as too narrow.", "r²SCAN+U can choose the wrong magnetic order, or give one to a crystal that really has none."], "caution": "Some of these results are doubtful; see the notes after them.", "structure": {"cell": {"a": 5.825, "c": 28.296}, "sites": [["Ra", "3a", 0, 0, 0], ["Ra", "3a", 0, 0, 0.1613], ["Ra", "3a", 0, 0, 0.4157], ["Ra", "3a", 0, 0, 0.5744], ["Fe", "3a", 0, 0, 0.2923], ["Fe", "3a", 0, 0, 0.693], ["Fe", "3a", 0, 0, 0.7866], ["Fe", "3a", 0, 0, 0.8787], ["O", "9b", 0.1642, 0.8358, 0.3274], ["O", "9b", 0.1917, 0.8083, 0.4978], ["O", "9b", 0.1456, 0.8544, 0.749], ["O", "9b", 0.156, 0.844, 0.9118]], "relaxed_in": "r²SCAN+U (U = 2.5 eV on Fe)", "starting_structure": "a guess, made by putting other elements into another crystal's structure, with its cell estimated from like compounds, by learned potentials and a fit to DFT's volumes"}, "values": {"electron_mass_mₑ": 4.6, "electron_masses_by_direction_mₑ": {"in the ab plane": 3.1, "along c": "over 50"}, "electron_density_of_states_mass_mₑ": 7.9, "effective_density_of_conduction_states_at_300_K_per_cm3": 5.6e+20, "distance_to_the_next_conduction_band_of_its_spin_eV": 0.5, "hole_mass_mₑ": 19, "hole_masses_by_direction_mₑ": {"in the ab plane": 15, "along c": 41}, "hole_density_of_states_mass_mₑ": 21, "effective_density_of_valence_states_at_300_K_per_cm3": 2.4e+21, "distance_to_the_next_valence_band_of_its_spin_eV": 0.0}, "ground_state": {"method": "r²SCAN+U", "program": "dft", "energy_above_hull_meV_per_atom": 0, "magnetic_order": "antiferromagnetic"}, "notes_on_the_results": {"notes": ["Electrons: 3.06 mₑ in the ab plane and over 100000 along c, with a harmonic mean of 4.59. Their density-of-states mass, with all bands and valleys, is 7.91 mₑ. At the edge's own wavevector, the next band of its spin lies 0.57 eV higher. Among the states within 0.1 eV of the edge, that vertical distance falls to about 0.50 eV.", "The gap of these bands, 1.09 eV, is well under HSE06's, 2.00, but HSE06 can overstate the gaps of such compounds, so either may be the nearer.", "The magnetic cell is twice as large as the crystal's primitive cell. That folds the bands, so the next band can be the same one, brought from another wavevector.", "The remaining notes are on the crystal's structure and ground state.", "The crystal's relaxation moved far from the starting structure."], "on_the_method": {"known_error": "We have no test on magnets or on bands as narrow as its electrons' and holes', whose masses depend strongly on the functional and the U, and whose real carriers often hop as small polarons."}}, "run_times": {"this_property": ["r²SCAN+U single point with band energies, 8 runs (40 atoms, 98 k-points, spin-polarised): from 90 s (bands at 2 k-points) to 19 min (bands at 160 k-points) on 16 vCPUs, summing to 80 min.", "BoltzTraP2, band interpolation and Boltzmann transport (40 atoms, 36 bands, 185 irreducible k-points): 7 s on 4 vCPUs (Intel Xeon).", "Together these used 21 vCPU-hours."]}}